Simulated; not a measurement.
{"conductor": "Ir (fcc)", "grain_boundary": "asymmetric 25.9° tilt boundary about [111], (-9 16 -7)/(-1 1 0)", "series": ["Asymmetric tilt boundaries about [111] in Ir (fcc)", "The asymmetric 25.9° tilt boundary about [111], (-9 16 -7)/(-1 1 0) in cubic conductors"], "method_of_the_energies": "Plane-wave PAW DFT in our DFT code, at 0 K, without vibrations or spin–orbit coupling. The periodic cell has 304 atoms, and two boundaries about 15 Å apart, which an inversion makes alike. r²SCAN relaxed its atoms (to 0.015 eV/Å, on a coarser mesh, and without the program's test for saddles) and its third vector. The energies are single points on a mesh of 14 k-points in the whole zone, in a single layer along the normal, with a Gaussian smearing of 0.15 eV extrapolated to none, and with the search for lower electronic states on. Those in PBEsol and RPBE are on r²SCAN's structures, scaled evenly to each method's own bulk volume. The plane waves fade out smoothly around 570 eV in r²SCAN, 450 eV in PBEsol and 450 eV in RPBE. The boundary's energy is the excess over the perfect crystal, strained as each grain is, on the same k-points in the plane, so that much of their error cancels.", "method_of_the_resistance": "Landauer transmission at zero bias between two semi-infinite perfect crystals, from plane-wave PAW DFT in our DFT code, in r²SCAN, PBEsol, LAK (the meta-GGA of Lebeda, Aschebrock and Kümmel) and PBEsol+SOC (with spin–orbit coupling), all on one structure. The junction's potential comes from a slab of 377 atoms, with about 11 Å or more of each crystal, k-points that span 38 Å or more, a Gaussian smearing of 0.1 eV and no search for lower electronic states. Each crystal's potential comes from a bulk run of its own. The plane waves fade out smoothly around 570 eV in r²SCAN, 330 eV in PBEsol, 570 eV in LAK and 330 eV in PBEsol+SOC. The conductance per area, G, is averaged over the electrons' energies at 300 K, with the atoms at rest, and is summed over 44 inequivalent k-points in r²SCAN, on a fixed mesh of 14×6. With G₁ and G₂ the perfect crystals' ballistic conductances, the specific resistance is 1/G − (1/G₁ + 1/G₂)/2, a formula that takes the arriving electrons' directions to be randomised. 1 fΩ m² is 10⁻¹⁵ Ω m². The junction is one boundary of the periodic cell, cut midway to the next on each side, and not relaxed again. The program's second, refined self-consistent run was left out. With 15 Å of each crystal a method lacked memory, so all were run again in this shorter slab, and the table of runs has both sets.", "structure_found_by": "Learned potentials only proposed the structures. 2 independent searches, and one more from their best, made 1,276 trials on the learned NEP89 and PET-MAD-XS, many with annealing, that varied the grains' slide and the boundary's number of atoms. The learned PET-MAD ranked the best. r²SCAN relaxed 5 candidates, and this is the lowest that ended soundly, as the relaxation's mesh ranked them. No larger repeat was tried, and the search kept the boundary to a layer about 10 Å thick.", "tests": "These tests began from our usual meshes, which have a single layer of k-points along the normal. We tested one randomly drawn high-angle boundary in each of nine conductors, in r²SCAN. Grains about 1.7 times as thick changed the energy by at most 3%. Outside MoSi2, they changed the resistance by 4% in Cu and by under 2% in the rest. In six, 18 Å of each crystal in place of 11, and a finer sum over k-points, each changed the resistance by under 1%. MoSi2's changed by 7% with a longer slab and by 2% with a finer sum. Searches twice as long, from other seeds, changed the energy by at most 1.9% for eight boundaries in elemental metals and eight in compounds, but two of their resistances by 5 and 9%. For one boundary each in CoAl, RhAl, IrAl, NiSi and NiSi2, 22 Å of each crystal in place of 15 changed the resistance by at most 0.4%, though a crystal's potential had strayed by up to 0.5 eV. On 15 ordered grain boundaries in 11 conductors, 25 Å of each crystal in the slab changed the resistance by at most 0.5%. As a second code, SIESTA with TBtrans repeated 21 of our smaller general boundaries and faults in PBEsol, on the same structures and by the same formula. Of those, 9 had guests, and all were drawn at random. Our DFT code's whole resistance differed from SIESTA's by a median 0.9%, and by at most 19%.", "lab_check": "This method missed its lab check. As a share of what measured polycrystals show for each boundary crossed, which is itself uncertain by up to twofold, the median resistance of three to five clean general boundaries was about 110% in Al, 30% in Cu and 30% in Ni. Against less certain measurements it was about 110% in Ag, 50% in Au and 90% in Mo. In Zn the search gave too few boundaries to compare. Earlier studies by this method missed too, as real boundaries in bulk metals resisted more than the calculated ones. These energies haven't been compared with measurements.", "geometry": {"chosen": "As one of a series of tilts about [111], with unlike planes on the two sides.", "lower grain": {"plane": "(-9 16 -7)", "along_x": "[-1 -1 -1]"}, "upper grain": {"plane": "(-1 1 0)", "along_x": "[-1 -1 -1]"}, "disorientation_deg": 25.9, "that_smallest_equivalent_rotation's_axis_from_the_boundary's_normal_deg": 90, "within_Brandon's_limit_of": "Σ13, at 1.9° from it", "largest_strain_of_either_grain_in_the_plane_percent": 0.39, "r²SCAN_lattice_constants_A": [3.845, 3.845, 3.845]}, "energy_J_m2": {"r²SCAN": 1.97, "PBEsol": 2.14, "RPBE": 1.8}, "resistance": {"r²SCAN": {"specific_resistance_fOhm_m2": 0.636, "conductance_per_fOhm_m2": 0.8811, "perfect_crystal's_ballistic_conductance_per_fOhm_m2": {"lower grain": 1.98, "upper grain": 2.03}, "percent_of_channels_reflected": {"lower grain": 55.6, "upper grain": 56.5}, "percent_that_must_reflect_for_want_of_a_channel_at_the_same_wavevector_of_this_cell": {"lower grain": 2.0, "upper grain": 4.0}, "change_in_the_resistance_on_every_other_k_point_percent": 1.3}, "PBEsol": {"specific_resistance_fOhm_m2": 0.622, "conductance_per_fOhm_m2": 0.8944, "perfect_crystal's_ballistic_conductance_per_fOhm_m2": {"lower grain": 1.99, "upper grain": 2.04}, "percent_of_channels_reflected": {"lower grain": 55.2, "upper grain": 56.1}, "percent_that_must_reflect_for_want_of_a_channel_at_the_same_wavevector_of_this_cell": {"lower grain": 1.0, "upper grain": 3.0}, "change_in_the_resistance_on_every_other_k_point_percent": 0.8}, "LAK": {"specific_resistance_fOhm_m2": 0.668, "conductance_per_fOhm_m2": 0.8513, "perfect_crystal's_ballistic_conductance_per_fOhm_m2": {"lower grain": 1.95, "upper grain": 1.99}, "percent_of_channels_reflected": {"lower grain": 56.4, "upper grain": 57.3}, "percent_that_must_reflect_for_want_of_a_channel_at_the_same_wavevector_of_this_cell": {"lower grain": 1.0, "upper grain": 3.0}, "change_in_the_resistance_on_every_other_k_point_percent": 1.2}, "PBEsol+SOC": {"specific_resistance_fOhm_m2": 0.655, "conductance_per_fOhm_m2": 0.849, "perfect_crystal's_ballistic_conductance_per_fOhm_m2": {"lower grain": 1.9, "upper grain": 1.93}, "percent_of_channels_reflected": {"lower grain": 55.2, "upper grain": 56.1}, "percent_that_must_reflect_for_want_of_a_channel_at_the_same_wavevector_of_this_cell": {"lower grain": 1.0, "upper grain": 3.0}, "change_in_the_resistance_on_every_other_k_point_percent": 0.1}}, "its_range_across_methods_as_percent_of_their_mean": 7.1, "resistivity_that_one_such_boundary_across_a_line_every_10_nm_would_add_uOhm_cm": {"r²SCAN": 6.36, "PBEsol": 6.22, "LAK": 6.68, "PBEsol+SOC": 6.55}, "resistance_over_that_of_a_wall_that_scatters_every_electron_at_random": {"r²SCAN": 1.3, "PBEsol": 1.3, "LAK": 1.3, "PBEsol+SOC": 1.3}, "copper_by_the_same_methods": {"of": "the same boundary", "specific_resistance_fOhm_m2": {"r²SCAN": 0.175, "PBEsol": 0.175, "LAK": 0.179}, "this_one's_over_that": {"r²SCAN": 3.6, "PBEsol": 3.6, "LAK": 3.7}}, "another_form_of_this_boundary": {"about": "In r²SCAN, the highest form on which one of the searches ended, as the relaxation's mesh ranked them.", "energy_J_m2": 1.99, "specific_resistance_fOhm_m2": 0.611}, "the_boundary": {"about": "In r²SCAN, against the perfect crystal with as many atoms. An atom is disturbed if its dozen or so nearest neighbours lie, as a root mean square, over 0.27 Å from their places on either side.", "repeat's_area_A2": 145.8, "excess_volume_A3_per_A2": 0.4, "disturbed_atoms_per_nm2": 37.7, "thickness_of_their_layer_A": 6.5, "change_in_pairs_within_3.28_A_per_nm2": {"Ir–Ir": -26.1}, "shortest_distances_A": {"Ir–Ir": {"here": 2.39, "in_the_bulk": 2.72}}, "roomiest_hole's_distance_to_its_atoms_A": {"here": 2.24, "in_the_bulk": 1.92}}, "structure": {"repeat_in_the_plane_A": [[6.6597, 0.0, 0.0], [-2.2199, 21.8915, 0.0]], "lower_crystal": {"fills_the_heights_below_A": 0.0, "vectors_A": [[6.6597, 0.0, 0.0], [-2.2199, 21.8915, 0.0], [-2.2198, -9.5846, 0.0977]], "atoms_A": [["Ir", 0.0, 15.738, -0.049]]}, "atoms_between_A": [["Ir", 4.421, 6.168, 0.047], ["Ir", 0.009, 18.458, 0.146], ["Ir", 4.438, 8.877, 0.229], ["Ir", -0.002, 21.192, 0.348], ["Ir", 4.444, 11.61, 0.436], ["Ir", 2.223, 2.025, 0.534], ["Ir", 4.449, 14.322, 0.665], ["Ir", 2.21, 4.74, 0.718], ["Ir", 4.459, 17.038, 0.823], ["Ir", 2.203, 7.46, 0.918], ["Ir", 4.445, 19.765, 1.014], ["Ir", 2.223, 10.165, 1.105], ["Ir", -0.002, 0.598, 1.241], ["Ir", 2.22, 12.908, 1.322], ["Ir", -0.001, 3.312, 1.421], ["Ir", 2.232, 15.621, 1.546], ["Ir", -0.009, 6.029, 1.617], ["Ir", 2.236, 18.336, 1.719], ["Ir", -0.019, 8.755, 1.806], ["Ir", 2.229, 21.069, 1.904], ["Ir", -0.003, 11.469, 2.011], ["Ir", 4.435, 1.9, 2.112], ["Ir", 0.01, 14.199, 2.213], ["Ir", 4.434, 4.613, 2.265], ["Ir", 0.004, 16.916, 2.4], ["Ir", 4.425, 7.346, 2.479], ["Ir", 0.019, 19.639, 2.573], ["Ir", 4.42, 10.071, 2.683], ["Ir", 2.226, 0.495, 2.77], ["Ir", 4.447, 12.78, 2.905], ["Ir", 2.216, 3.2, 2.986], ["Ir", 4.451, 15.507, 3.101], ["Ir", 2.202, 5.928, 3.155], ["Ir", 4.456, 18.22, 3.256], ["Ir", 2.194, 8.647, 3.348], ["Ir", 4.459, 20.952, 3.451], ["Ir", 2.217, 11.369, 3.526], ["Ir", 0.01, 1.785, 3.7], ["Ir", 2.236, 14.082, 3.775], ["Ir", -0.012, 4.518, 3.862], ["Ir", 2.244, 16.81, 3.975], ["Ir", -0.019, 7.2, 4.056], ["Ir", 2.247, 19.545, 4.142], ["Ir", -0.024, 9.948, 4.247], ["Ir", 4.464, 0.377, 4.35], ["Ir", 0.003, 12.64, 4.457], ["Ir", 4.44, 3.096, 4.568], ["Ir", 0.026, 15.394, 4.654], ["Ir", 4.389, 5.811, 4.69], ["Ir", 0.039, 18.093, 4.815], ["Ir", 4.408, 8.527, 4.906], ["Ir", 0.003, 20.885, 4.972], ["Ir", 4.446, 11.23, 5.167], ["Ir", 2.24, 1.681, 5.286], ["Ir", 4.442, 14.003, 5.359], ["Ir", 2.236, 4.416, 5.373], ["Ir", 4.491, 16.713, 5.54], ["Ir", 2.184, 7.141, 5.632], ["Ir", 4.495, 19.401, 5.653], ["Ir", 2.211, 9.849, 5.73], ["Ir", 2.206, 12.496, 5.967], ["Ir", 0.038, 0.3, 6.042], ["Ir", 0.012, 3.005, 6.083], ["Ir", 2.215, 15.323, 6.289], ["Ir", 2.301, 17.999, 6.401], ["Ir", -0.077, 8.396, 6.42], ["Ir", 2.333, 20.711, 6.582], ["Ir", 0.1, 5.687, 6.603], ["Ir", 4.432, 1.626, 6.782], ["Ir", 0.008, 11.06, 6.792], ["Ir", 0.071, 13.845, 6.813], ["Ir", 4.455, 4.318, 6.952], ["Ir", 4.517, 6.98, 7.036], ["Ir", 0.153, 19.341, 7.077], ["Ir", 0.01, 16.689, 7.133], ["Ir", 2.329, 0.037, 7.413], ["Ir", 4.572, 12.511, 7.55], ["Ir", 4.11, 9.952, 7.606], ["Ir", 4.442, 15.296, 7.768], ["Ir", 1.768, 3.888, 7.819], ["Ir", 1.901, 8.553, 7.94], ["Ir", 4.539, 20.314, 8.081], ["Ir", 2.362, 13.493, 8.282], ["Ir", 3.473, 17.643, 8.604], ["Ir", 5.727, 0.619, 8.67], ["Ir", 1.601, 15.803, 9.016], ["Ir", 1.727, 10.984, 9.029], ["Ir", -0.41, 9.369, 9.03], ["Ir", 6.119, 4.678, 9.031], ["Ir", 1.638, 6.201, 9.04], ["Ir", 1.658, 20.298, 9.107], ["Ir", 3.858, 3.017, 9.12], ["Ir", 1.571, 1.59, 9.161], ["Ir", -0.683, 18.479, 9.229], ["Ir", 3.961, 7.745, 9.234], ["Ir", -0.559, 13.963, 9.26], ["Ir", 3.954, 10.138, 10.375], ["Ir", -0.59, 21.028, 10.385], ["Ir", 3.877, 14.769, 10.392], ["Ir", -0.542, 11.659, 10.426], ["Ir", 3.901, 5.404, 10.443], ["Ir", -0.514, 6.981, 10.459], ["Ir", 3.838, 0.715, 10.464], ["Ir", 1.672, 3.865, 10.466], ["Ir", 3.851, 19.464, 10.479], ["Ir", 1.654, 17.941, 10.48], ["Ir", 6.109, 2.344, 10.483], ["Ir", 1.712, 8.525, 10.497], ["Ir", -0.548, 16.287, 10.503], ["Ir", 1.62, 13.173, 10.598], ["Ir", 3.861, 21.831, 11.76], ["Ir", 6.105, 4.651, 11.771], ["Ir", -0.528, 9.312, 11.783], ["Ir", 1.686, 15.57, 11.785], ["Ir", 1.649, 20.285, 11.787], ["Ir", 1.708, 10.876, 11.794], ["Ir", 3.89, 17.114, 11.799], ["Ir", 3.903, 12.437, 11.808], ["Ir", 3.874, 3.067, 11.818], ["Ir", 1.638, 1.481, 11.819], ["Ir", 1.688, 6.204, 11.823], ["Ir", 3.921, 7.75, 11.844], ["Ir", -0.553, 18.674, 11.848], ["Ir", -0.566, 13.967, 11.861], ["Ir", 3.892, 10.11, 13.138], ["Ir", 3.875, 14.797, 13.147], ["Ir", 3.866, 19.479, 13.15], ["Ir", -0.575, 21.041, 13.151], ["Ir", 6.092, 2.287, 13.168], ["Ir", -0.545, 11.64, 13.175], ["Ir", 1.653, 3.849, 13.177], ["Ir", 3.89, 5.421, 13.184], ["Ir", 3.863, 0.716, 13.187], ["Ir", -0.54, 6.976, 13.188], ["Ir", -0.561, 16.336, 13.19], ["Ir", 1.677, 8.547, 13.195], ["Ir", 1.652, 17.921, 13.197], ["Ir", 1.668, 13.235, 13.212], ["Ir", 6.097, 4.63, 14.51], ["Ir", -0.56, 9.316, 14.515], ["Ir", 3.872, 21.83, 14.527], ["Ir", 1.655, 1.5, 14.534], ["Ir", 3.879, 3.064, 14.537], ["Ir", 1.668, 10.875, 14.539], ["Ir", 1.663, 20.257, 14.543], ["Ir", 3.882, 17.141, 14.543], ["Ir", 1.661, 6.193, 14.545], ["Ir", 3.888, 12.445, 14.546], ["Ir", 1.664, 15.564, 14.549], ["Ir", -0.567, 18.702, 14.557], ["Ir", 3.882, 7.762, 14.558], ["Ir", -0.554, 14.006, 14.561]], "upper_crystal": {"fills_the_heights_above_A": 15.213, "vectors_A": [[-2.2199, -1.5637, 0.0], [2.2199, -3.1274, 0.0], [0.0, 2.3455, 1.361]], "atoms_A": [["Ir", -0.556, 14.007, 14.532]]}}, "run_times": ["r²SCAN relaxation of the bulk, in our DFT code (1 atoms): 6 s on 16 vCPUs (AMD EPYC).", "r²SCAN relaxation of the two strained crystals, in our DFT code (1 atoms): 19 s on one H200.", "search for the boundary's low forms, on the learned potentials NEP89, PET-MAD-XS and PET-MAD, 3 runs: 2,624 to 2,770 s each on 32 vCPUs (AMD EPYC, Intel Xeon).", "r²SCAN relaxation of a form of the boundary, in our DFT code, 5 runs (304 atoms): 26 to 42 s each on one H100.", "r²SCAN single points of the grains' perfect crystals, in our DFT code, 2 runs (1 atoms): 7 to 12 s each on one H100.", "r²SCAN single point of the bicrystal, in our DFT code, 2 runs (304 atoms): 113 to 116 s each on one H100.", "PBEsol relaxation of the bulk, in our DFT code (1 atoms): 6 s on 16 vCPUs (AMD EPYC).", "PBEsol single point of the bicrystal, in our DFT code (304 atoms): 45 s on one H100.", "PBEsol single points of the grains' perfect crystals, in our DFT code (1 atoms): 11 s on one H100.", "RPBE relaxation of the bulk, in our DFT code (1 atoms): 9 s on 16 vCPUs (AMD EPYC).", "RPBE single point of the bicrystal, in our DFT code (304 atoms): 49 s on one H100.", "RPBE single points of the grains' perfect crystals, in our DFT code (1 atoms): 12 s on one H100.", "r²SCAN transmission in our DFT code, 3 runs (377 to 459 atoms): 1,012 to 1,668 s each on one H100.", "PBEsol transmission in our DFT code, 2 runs (377 to 459 atoms): 413 to 446 s each on one H100.", "LAK transmission in our DFT code, 2 runs (377 to 459 atoms): 1,004 to 1,855 s each on one H100.", "transmission in our DFT code, with no result as it ran out of memory, 4 runs: 46 to 197 s each on one H100.", "PBEsol+SOC transmission in our DFT code, in which at least one calculation stopped for want of memory, 4 runs: 3 to 922 s each on 32 vCPUs (AMD EPYC, Intel Xeon).", "PBEsol+SOC transmission in our DFT code (377 atoms): 4,856 s on one H100."]}